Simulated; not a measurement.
{"material": "amorphous SiO₂/largely crystalline HfO₂ with an oxide layer of 50% In and 50% Na", "family": "dipole layers between amorphous silica and largely crystalline hafnia", "design": {"dopant": "Na", "codopant": "In", "share": 50}, "added_cations_1e14_per_cm2": {"In": 3.63, "Na": 3.63}, "method": "Learned potentials made this structure. NEP89 quenched the two films, and PET-MAD relaxed them, and then, with every mass set to 25 u, melted the middle of the stack at 5000 K, held it at 3200 K for 4.5 ps, cooled it to 1400 K in 9 ps and then to 100 K, and relaxed it. r²SCAN at 500 eV (PAW, Γ point, dipole correction) then relaxed it for up to 12 steps, towards 0.12 eV/Å. Atoms tagged 0 stayed where the potentials put them, and those tagged 2 moved as one body. The undoped stacks' and crystalline oxides' values were calculated beforehand in the DFT code, with the same PAW files. A threshold shift is the vacuum step of a blank, which is the same stack with a layer of HfO₂, less this stack's.", "check_against_measurements": "This method missed its check: for six elements, differences between mean shifts were 0.32 V off, where 0.25 was allowed and predicting no change gives 0.44. That supports a large change's direction, and not its size. The other quantities are unchecked. No measured shift was compared for In. No measured shift was compared for Na.", "limits": "There is no silicon channel, gate metal or fixed charge, and the layer was put at the interface by hand. The potentials have no explicit long-range electrostatics. PET-MAD's energies favour large dipoles more than r²SCAN's do, so it probably exaggerates differences between layers. The slab's free faces can set its gap. The melt's height is fixed by an assumed volume for each oxide, which the added thickness mostly repeats.", "note": "This is one small glass. Its step scatters from glass to glass by 0.6 to 1.2 V, depending on the layer, so only the mean of many is a prediction. A state's shares are as the DFT code divides it among the atoms, and another division would give other shares.", "zero_of_the_shifts": "The blank only adds HfO₂ to HfO₂, which should shift nothing, yet its vacuum step lies 0.26 ± 0.05 V from that of the stack with no layer, for an unknown cause. So the zero of these shifts is unsure by about that much, and those from the blank were mostly more negative than the measured ones.", "threshold_shift_of_all_cells_V": {"mean": -0.918, "standard_error": 0.085, "cells": 128, "mean_from_the_stack_with_no_layer": -0.653}, "r2SCAN": {"vacuum_step_hafnia_less_silica_eV": -0.051, "slab_gap_eV": 3.297, "highest_filled_state_shares": {"O": 0.96, "Si": 0.0, "Hf": 0.04, "In": 0.0, "Na": 0.0}, "lowest_empty_state_shares": {"O": 0.57, "Si": 0.02, "Hf": 0.12, "In": 0.24, "Na": 0.05}, "threshold_shift_V": -0.834, "largest_force_left_eV_per_angstrom": 0.081, "dopants": {"In": {"effective_coordination_number": 4.98, "oxygen_bond_angstrom": 2.13, "share_of_its_oxygens_on_Si": 0.28, "share_of_its_oxygens_on_Hf": 0.89}, "Na": {"effective_coordination_number": 4.12, "oxygen_bond_angstrom": 2.381, "share_of_its_oxygens_on_Si": 0.61, "share_of_its_oxygens_on_Hf": 0.39}}, "Si_O_Si_bridges": 44, "oxygens_on_one_Si": 8, "O_O_bonds": 0}, "structure_from_the_learned_potentials": {"cell_angstrom": [10.5, 10.5, 29.0], "elements": "O Si O O O O Si O O O Si O O Si O O Si Si Si O O Si O O O Si Si O Si O O O Si O O Si Si O O Si O Si O Si O O O O Si Si O O Si O O Si O O Si O O O O O O O Si O O O Si O O O Hf O O O O O Hf O O Hf O O Hf O O O Hf O O O Hf O O O Hf O Hf O O O O O O O O O O O Hf O O Hf Hf Hf O O Hf O O Hf Hf Hf Hf Hf Hf Hf O O O Hf Hf Hf O O O O O O Hf O In O O O Na O In Na Na In O O O Na O In", "tags": "0100100010110011011101001011001101001001100010000001001000010111011011111122122211121122122121122121112221121222221121222221212221111111211112121111111111111111", "positions_angstrom": [[7.891, 5.193, 6.62], [9.371, 1.861, 10.822], [6.822, 0.282, 8.35], [1.609, 0.13, 8.301], [1.928, 1.716, 10.552], [0.536, 1.276, 6.179], [8.693, 3.921, 7.285], [8.406, 7.182, 8.322], [4.252, 8.86, 12.361], [0.491, 7.145, 8.214], [9.216, 4.593, 10.395], [7.918, 1.944, 10.103], [2.058, 3.404, 5.671], [9.74, 7.282, 9.26], [9.967, 6.002, 10.288], [7.179, 9.225, 10.234], [4.563, 2.6, 8.559], [3.048, 7.82, 11.965], [3.908, 5.012, 11.684], [7.874, 4.611, 11.305], [5.439, 8.671, 8.054], [1.343, 8.101, 14.392], [3.94, 5.146, 5.532], [1.858, 6.798, 5.941], [5.348, 6.887, 9.861], [4.308, 0.776, 6.23], [6.964, 5.694, 12.129], [1.748, 8.293, 12.812], [6.03, 9.64, 9.204], [7.02, 7.79, 6.148], [6.308, 0.112, 12.568], [3.844, 1.012, 12.23], [7.302, 1.797, 8.616], [9.575, 8.473, 10.32], [4.41, 7.724, 5.786], [0.564, 7.515, 6.618], [8.181, 8.479, 11.194], [9.622, 7.086, 5.99], [4.414, 2.258, 5.482], [3.26, 2.201, 11.315], [9.197, 1.213, 12.264], [1.221, 1.483, 9.103], [6.127, 2.892, 8.657], [3.434, 6.524, 6.268], [5.497, 5.016, 11.992], [3.928, 3.719, 7.605], [5.436, 10.142, 5.873], [4.317, 1.161, 7.822], [8.194, 6.815, 6.741], [3.628, 3.622, 6.016], [8.135, 2.38, 7.332], [3.281, 6.263, 12.53], [0.884, 2.815, 6.6], [3.536, 6.479, 7.878], [10.207, 1.195, 9.596], [1.424, 10.497, 6.679], [8.848, 4.271, 8.845], [2.868, 0.084, 5.942], [5.616, 8.594, 6.437], [10.064, 3.365, 11.005], [0.703, 9.109, 6.36], [7.25, 6.035, 13.69], [3.158, 3.607, 12.19], [4.913, 10.244, 10.222], [10.112, 3.799, 6.511], [4.229, 2.593, 10.107], [3.853, 6.656, 9.479], [1.507, 2.741, 8.116], [7.528, 7.029, 11.416], [8.48, 9.038, 12.69], [4.893, 10.288, 11.866], [2.855, 7.699, 10.349], [0.546, 0.881, 16.991], [6.267, 3.873, 15.015], [10.006, 0.528, 21.989], [8.258, 9.912, 21.702], [9.918, 0.608, 19.857], [6.506, 9.59, 23.514], [8.257, 7.188, 21.51], [8.254, 1.938, 21.502], [0.046, 5.957, 16.401], [8.552, 6.351, 16.015], [7.139, 4.45, 17.308], [4.755, 8.442, 23.091], [9.916, 5.332, 19.938], [4.945, 5.902, 16.914], [1.255, 8.444, 23.094], [1.254, 4.665, 21.704], [9.782, 4.559, 17.677], [4.755, 9.913, 21.699], [8.255, 3.189, 23.088], [6.32, 0.389, 19.918], [8.256, 4.663, 21.702], [2.767, 5.673, 19.942], [6.624, 5.663, 15.782], [3.007, 1.897, 23.458], [3.01, 7.148, 23.467], [6.536, 0.85, 15.096], [6.506, 5.777, 21.993], [3.328, 0.943, 19.746], [6.528, 9.887, 16.455], [8.086, 10.072, 17.78], [4.753, 4.664, 21.703], [6.502, 7.149, 23.462], [6.504, 1.897, 23.456], [8.452, 9.582, 15.193], [0.923, 9.481, 15.077], [4.752, 7.189, 21.507], [1.561, 5.807, 17.821], [4.753, 1.938, 21.502], [10.002, 1.896, 23.461], [1.255, 9.914, 21.702], [3.005, 0.528, 21.987], [1.252, 7.191, 21.512], [2.482, 7.316, 15.251], [8.078, 1.075, 19.239], [8.257, 8.441, 23.093], [8.055, 4.469, 19.085], [3.004, 9.59, 23.515], [1.252, 1.941, 21.504], [4.754, 3.189, 23.088], [10.007, 9.588, 23.518], [10.003, 7.146, 23.47], [1.68, 7.575, 19.018], [10.005, 5.779, 21.996], [1.118, 4.539, 19.278], [1.254, 3.191, 23.09], [6.507, 0.526, 21.986], [3.004, 5.779, 21.995], [7.078, 2.564, 16.22], [1.808, 9.432, 18.776], [8.622, 2.427, 17.849], [6.512, 5.7, 19.7], [10.277, 2.745, 16.63], [4.629, 5.649, 18.912], [5.026, 2.044, 19.345], [6.504, 4.337, 23.516], [3.635, 7.5, 18.489], [4.23, 3.744, 18.757], [6.929, 2.942, 19.655], [0.121, 7.773, 17.553], [10.005, 4.336, 23.518], [7.974, 0.423, 13.65], [3.003, 4.337, 23.518], [1.339, 0.904, 19.116], [5.994, 1.453, 17.566], [0.064, 7.034, 14.46], [8.835, 2.075, 15.239], [4.474, 9.395, 19.402], [1.167, 2.845, 18.365], [8.477, 7.66, 14.342], [1.34, 4.685, 13.432], [2.604, 0.16, 16.123], [10.025, 9.604, 16.733], [6.285, 7.926, 15.675], [3.449, 5.174, 10.144], [4.587, 9.696, 16.873], [6.474, 5.216, 9.088], [0.585, 4.199, 15.48], [4.121, 7.758, 16.38]]}, "structure_after_r2SCAN": {"cell_angstrom": [10.5, 10.5, 29.0], "elements": "O Si O O O O Si O O O Si O O Si O O Si Si Si O O Si O O O Si Si O Si O O O Si O O Si Si O O Si O Si O Si O O O O Si Si O O Si O O Si O O Si O O O O O O O Si O O O Si O O O Hf O O O O O Hf O O Hf O O Hf O O O Hf O O O Hf O O O Hf O Hf O O O O O O O O O O O Hf O O Hf Hf Hf O O Hf O O Hf Hf Hf Hf Hf Hf Hf O O O Hf Hf Hf O O O O O O Hf O In O O O Na O In Na Na In O O O Na O In", "tags": "0100100010110011011101001011001101001001100010000001001000010111011011111122122211121122122121122121112221121222221121222221212221111111211112121111111111111111", "positions_angstrom": [[7.891, 5.193, 6.62], [9.369, 1.813, 10.808], [6.822, 0.282, 8.35], [1.609, 0.13, 8.301], [1.912, 1.702, 10.553], [0.536, 1.276, 6.179], [8.693, 3.921, 7.285], [8.406, 7.182, 8.322], [4.154, 8.859, 12.36], [0.491, 7.145, 8.214], [9.268, 4.56, 10.396], [7.914, 1.933, 10.094], [2.058, 3.404, 5.671], [9.74, 7.282, 9.26], [9.982, 5.99, 10.266], [7.162, 9.175, 10.206], [4.563, 2.6, 8.559], [3.014, 7.756, 11.958], [3.899, 4.956, 11.593], [7.941, 4.544, 11.321], [5.439, 8.671, 8.054], [1.114, 7.817, 14.298], [3.94, 5.146, 5.532], [1.858, 6.798, 5.941], [5.278, 6.849, 9.874], [4.308, 0.776, 6.23], [6.909, 5.599, 12.0], [1.659, 8.094, 12.775], [6.03, 9.64, 9.204], [7.02, 7.79, 6.148], [6.273, 0.067, 12.443], [3.808, 0.988, 12.214], [7.302, 1.797, 8.616], [9.56, 8.468, 10.314], [4.41, 7.724, 5.786], [0.564, 7.515, 6.618], [8.151, 8.412, 11.161], [9.622, 7.086, 5.99], [4.414, 2.258, 5.482], [3.24, 2.188, 11.313], [9.17, 1.103, 12.217], [1.221, 1.483, 9.103], [6.127, 2.892, 8.657], [3.434, 6.524, 6.268], [5.508, 4.838, 11.702], [3.928, 3.719, 7.605], [5.436, 10.142, 5.873], [4.317, 1.161, 7.822], [8.194, 6.815, 6.741], [3.628, 3.622, 6.016], [8.135, 2.38, 7.332], [3.439, 6.234, 12.507], [0.884, 2.815, 6.6], [3.536, 6.479, 7.878], [10.199, 1.17, 9.558], [1.424, 10.497, 6.679], [8.848, 4.271, 8.845], [2.868, 0.084, 5.942], [5.616, 8.594, 6.437], [10.088, 3.302, 10.96], [0.703, 9.109, 6.36], [6.964, 5.953, 13.565], [3.175, 3.585, 12.194], [4.866, 10.202, 10.187], [10.112, 3.799, 6.511], [4.206, 2.582, 10.098], [3.783, 6.633, 9.478], [1.507, 2.741, 8.116], [7.519, 6.939, 11.314], [8.401, 8.943, 12.66], [4.832, 10.256, 11.828], [2.8, 7.672, 10.344], [0.201, 0.687, 16.763], [5.869, 3.716, 14.831], [9.613, 0.196, 21.767], [7.866, 9.58, 21.48], [9.545, 0.339, 19.647], [6.114, 9.258, 23.292], [7.864, 6.856, 21.288], [7.861, 1.607, 21.28], [-0.282, 5.688, 16.201], [8.24, 6.104, 15.841], [6.795, 4.248, 17.11], [4.362, 8.11, 22.869], [9.516, 5.058, 19.725], [4.591, 5.697, 16.74], [0.862, 8.112, 22.872], [0.862, 4.334, 21.482], [9.442, 4.297, 17.466], [4.362, 9.581, 21.477], [7.862, 2.858, 22.866], [5.938, 0.119, 19.691], [7.863, 4.331, 21.48], [2.399, 5.364, 19.734], [6.301, 5.496, 15.613], [2.614, 1.565, 23.236], [2.617, 6.816, 23.245], [6.286, 0.636, 14.944], [6.113, 5.445, 21.771], [2.958, 0.604, 19.492], [6.234, 9.686, 16.302], [7.743, 9.813, 17.655], [4.36, 4.333, 21.481], [6.109, 6.817, 23.24], [6.112, 1.566, 23.234], [8.243, 9.433, 15.134], [0.803, 9.16, 15.091], [4.359, 6.858, 21.285], [1.22, 5.556, 17.646], [4.36, 1.607, 21.28], [9.609, 1.564, 23.239], [0.862, 9.582, 21.479], [2.612, 0.196, 21.765], [0.859, 6.86, 21.29], [2.198, 6.874, 15.108], [7.706, 0.836, 19.048], [7.864, 8.11, 22.871], [7.676, 4.208, 18.892], [2.611, 9.258, 23.292], [0.859, 1.609, 21.282], [4.361, 2.858, 22.866], [9.614, 9.256, 23.296], [9.61, 6.814, 23.248], [1.274, 7.309, 18.841], [9.612, 5.448, 21.774], [0.734, 4.28, 19.085], [0.861, 2.86, 22.868], [6.114, 0.194, 21.764], [2.611, 5.448, 21.773], [6.701, 2.384, 16.028], [1.22, 9.169, 18.437], [8.248, 2.179, 17.635], [6.116, 5.412, 19.498], [9.951, 2.519, 16.43], [4.239, 5.372, 18.72], [4.647, 1.761, 19.134], [6.112, 4.006, 23.294], [3.229, 7.274, 18.335], [3.882, 3.469, 18.505], [6.539, 2.68, 19.45], [-0.298, 7.418, 17.406], [9.612, 4.005, 23.296], [7.89, 0.344, 13.608], [2.61, 4.006, 23.296], [0.962, 0.658, 18.934], [5.623, 1.234, 17.346], [-0.224, 6.847, 14.306], [8.493, 1.953, 15.014], [4.238, 9.091, 19.217], [0.812, 2.593, 18.198], [8.222, 7.527, 14.265], [2.284, 4.633, 14.239], [2.333, 0.01, 16.055], [9.809, 9.332, 16.71], [5.991, 7.735, 15.537], [3.328, 5.154, 10.1], [4.272, 9.472, 16.734], [6.482, 5.226, 9.088], [0.409, 3.939, 15.368], [3.776, 7.563, 16.252]]}, "run_times": ["melt and quench of 2 cells with the learned potential PET-MAD, 64 runs (160 atoms): 1,886 to 6,805 s each on 4 vCPUs (AMD EPYC, Intel Xeon).", "r²SCAN relaxation, 128 runs (160 atoms): 115 to 591 s each on 16 vCPUs (AMD EPYC, Intel Xeon).", "HSE06 single point, 4 runs (160 atoms): 429 to 851 s each on 16 vCPUs (AMD EPYC, Intel Xeon)."]}